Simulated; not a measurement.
{"fragment": "Ru(CH3NC(CH2)NCH3)", "formula": "RuC4H8N2", "face": "Ru(10-11)", "about": "Part of a network of reactions for the thermal atomic layer deposition of Ru on itself. The slab was cut from the crystal at rev-vdW-DF2's lattice (a = 2.711, c = 4.276 Å), and is 6.5 Å thick, with its lowest 50% of atoms held. In rev-vdW-DF2 its surface energy is 10% above that of the lowest face that was tried, (0001). In rev-vdW-DF2's tests of this slab with Cl, CO and an adatom, a finer k-mesh than the energies' moved an energy of adsorption by up to 0.02 eV (1.0%), a wider cell (where the site was the same) by 0.008 eV (0.4%), and more held layers by 0.09 eV (4.8%), where the percentages are of those energies' mean size.", "method": "Plane-wave PAW DFT. rev-vdW-DF2 made the structures and vibrations, from starts that learned potentials proposed, and r²SCAN+rVV10, optB88-vdW and RPBE are single points on those structures. optB88-vdW is close kin to rev-vdW-DF2, so their agreement shows little, and RPBE has no dispersion, so it binds large fragments too weakly. A star marks what is adsorbed. Each fragment is alone in its cell on a clean face, where a film that grows is crowded and rough. Energies are electronic, with no zero-point energy unless they say so. The slab is Ru56, with its lowest 28 atoms held, in a cell of 0.93 nm² by 25 Å, with a dipole correction. Its k-mesh is 2×2 shifted for structures and 3×3 for energies, which are extrapolated from a Gaussian smearing of 0.2 eV. Each energy had a search for lower electronic states. rev-vdW-DF2's also tested for a magnet, and the other methods have spin only where it found one. Free molecules and solids were relaxed in rev-vdW-DF2 too, in cells and meshes of their own, and each method has one cutoff for them and the slab. Atoms count as bonded within 1.22 times the sum of their covalent radii plus 0.1 Å, and hollows of different stacking aren't told apart. Wavenumbers are with the slab held still, so by the reduced mass the stretch of a bond to one of its atoms is too low, by up to about half where that atom is much the lighter.", "search": "The learned potential PET-MAD relaxed 112 starts, which were made by docking it at random sites. It then tried 96 changes to the lowest. Another learned potential relaxed 144 more starts. DFT relaxed 5 of the proposed structures.", "known_errors": ["Against 9 binding energies of H, O and small molecules on Ru, Rh and Ir, derived from measurements, the mean absolute error was 0.33 eV (29% of the mean size) in rev-vdW-DF2, 0.49 (43%) in r²SCAN+rVV10, 0.33 (29%) in optB88-vdW and 0.29 (25%) in RPBE. In rev-vdW-DF2, all of them were too strong. RPBE's error is mostly that of NH₃ and two alkanes, which it binds too weakly or not at all. In rev-vdW-DF2, 7 differences between them of over 0.2 eV (0.61 on average) were 25% off, and 100% had the right sign. So rev-vdW-DF2 missed our pass mark (0.2 eV and 25%, with differences under 50% off and 85% right in sign). Trends between faces are barely tested. No measured case had a halogen, a precursor or a large ligand, or was on Mo or a compound.", "In all 26 whole reactions that were checked against tabulated enthalpies (of metal halides, carbonyls and RuO₄), all four methods put the way from the gaseous precursor to the film too far uphill, by a mean 1.6 to 1.9 eV a molecule (47% to 57% of the mean size). Their spread doesn't show this error, and how it's shared among the steps is unknown.", "A random 75 early fragments were searched again, about three times as hard and from another seed. In rev-vdW-DF2 that found a state over 0.1 eV lower (3% of a mean formation energy) in 6 of them, by at most 0.8 eV. The larger ones among them had had about 50 to 65 starts on PET-MAD, where later ones have 112."], "first_starts_that_became_something_else_on_PET-MAD": {"Ru* + CH3NC(CH2)NCH3*": 2, "Ru(CH3NC)(CH3N)(CH)* + H*": 1, "Ru(CH3NCNCH3)(CH)* + H*": 1, "RuH(CH3NCNCH3)(CH)*": 1}, "formation_energy_eV": {"reaction": "Ru(solid) + 4 CH4(g) + 2 NH3(g) → Ru(CH3NC(CH2)NCH3)* + 7 H2(g)", "rev-vdW-DF2": 3.48, "r²SCAN+rVV10": 3.9, "optB88-vdW": 3.39, "RPBE": 5.89, "range": "2.50 eV, 60% of their mean size (0.51 eV without RPBE)", "signs": "agree"}, "in_rev-vdW-DF2": {"bonded": "Ru to 4 Ru; C to 1 Ru (×2); N to 2 Ru", "bonds_to_the_slab_Å": {"Ru1–Ru(s)": [2.41, 2.48, 2.61, 2.63], "C2–Ru(s)": [2.21], "C5–Ru(s)": [2.33], "N11–Ru(s)": [2.1, 2.13]}, "own_bonds_Å": {"C2–C5": 1.43, "Ru1–N6": 2.01, "C5–N6": 1.37, "N6–C7": 1.46, "C5–N11": 1.44, "N11–C12": 1.48}, "bader_charge_e": -0.49, "bader_charges_e": {"Ru1": 0.2, "C2": -0.14, "C5": 0.65, "N6": -1.03, "C7": 0.32, "N11": -0.98, "C12": 0.3}, "work_function_eV": {"clean": 5.2, "with_it": 4.11}, "d_band_centre_of_the_bonded_atoms_when_clean_eV": -1.38, "largest_move_of_a_slab_atom_Å": 0.16, "wavenumbers_cm-1": "84 97 128 136 155 168 186 212 220 249 265 303 347 365 385 533 594 618 699 798 855 904 1014 1044 1057 1077 1125 1138 1229 1313 1374 1377 1391 1416 1418 1423 1429 2819 2881 2940 2950 2986 2997 3022 3112", "poses_and_their_eV_above_it_on_the_structures_mesh": [["Ru to 4 Ru; C to 1 Ru (×2); N to 2 Ru", 0.0], ["Ru to 4 Ru; C to 1 Ru; C to 2 Ru; N to 2 Ru; N to 1 Ru", 0.1], ["Ru to 4 Ru; C to 1 Ru (×2); N to 2 Ru; N to 1 Ru", 0.14], ["Ru to 4 Ru; C to 1 Ru; N to 2 Ru", 0.2], ["Ru to 4 Ru; C to 1 Ru; N to 1 Ru", 0.4]], "structure_Å": "Ru1 0.00 0.00 1.54; C2 4.15 0.39 2.23; H3 4.87 1.21 2.31; H4 4.43 -0.52 2.76; C5 2.77 0.73 2.13; N6 1.71 -0.01 2.60; C7 2.01 -1.25 3.29; H8 2.60 -1.94 2.65; H9 1.07 -1.76 3.56; H10 2.57 -1.05 4.22; N11 2.41 2.03 1.61; C12 1.80 2.92 2.63; H13 2.57 3.17 3.39; H14 1.46 3.85 2.15; H15 0.94 2.43 3.12; Ru(s) 1.34 -1.31 -0.28; Ru(s) 1.38 1.46 -0.17; Ru(s) -1.30 1.50 0.06; Ru(s) -1.29 -1.39 0.05; Ru(s) 3.66 -0.01 0.11; Ru(s) 3.59 2.78 0.04"}, "run_times": ["a search for a fragment's poses with the learned potential PET-MAD (71 atoms): 706 s on 16 vCPUs (Intel Xeon).", "relaxations with a learned potential, and not DFT (71 atoms): 28 s on one shared H100.", "rev-vdW-DF2 relaxation of a slab, 6 runs (56 to 71 atoms): 27 to 184 s each on 16 vCPUs (AMD EPYC, Intel Xeon).", "rev-vdW-DF2 single point on a slab, with a search for lower electronic states, 4 runs (56 to 71 atoms): 19 to 386 s each on 16 vCPUs (AMD EPYC, Intel Xeon).", "r²SCAN+rVV10 single point on a slab, with a search for lower electronic states, 2 runs (56 to 71 atoms): 107 to 482 s each on 16 vCPUs (AMD EPYC, Intel Xeon).", "optB88-vdW single point on a slab, with a search for lower electronic states, 2 runs (56 to 71 atoms): 56 to 68 s each on 16 vCPUs (AMD EPYC, Intel Xeon).", "RPBE single point on a slab, with a search for lower electronic states, 2 runs (56 to 71 atoms): 29 to 96 s each on 16 vCPUs (AMD EPYC, Intel Xeon).", "rev-vdW-DF2 force constants of an adsorbate by finite differences in the DFT code, 3 runs (71 atoms): 291 to 374 s each on 16 vCPUs (AMD EPYC)."]}